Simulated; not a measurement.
{"formula": "HfZrC2", "space_group": "R-3m", "property": "band gap", "method": {"name": "HSE06, without phonons or spin–orbit coupling", "program": "dft", "known_error": "In our tests HSE06 closed several narrow gaps, of up to 0.3 eV, and an optical one of 0.75 eV. A zero can also be false where the real crystal has a lower symmetry."}, "values": {"band_gap_eV": 0.0}, "structure": {"cell": {"a": 3.306, "c": 16.198}, "sites": [["Hf", "3a", 0, 0, 0], ["Zr", "3b", 0, 0, 0.5], ["C", "6c", 0, 0, 0.2513]], "relaxed_in": "r²SCAN", "starting_structure": "a calculated one from the Alexandria database"}, "ground_state": {"method": "r²SCAN", "program": "dft", "energy_above_hull_meV_per_atom": 2, "band_gap_eV": 0.0, "band_gap_with_spin_orbit_eV": 0.0, "magnetic_order": "none"}, "run_times": {"this_property": ["HSE06 single point with band energies (4 atoms, 256 k-points, bands at 1 k-point): 20 s on 16 vCPUs (AMD EPYC)."]}}